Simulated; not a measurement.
{"formula": "Cu2P", "space_group": "Fm-3m", "property": "relaxed structure and formation energy", "method": {"name": "r²SCAN", "program": "dft", "known_error": "On compounds other than oxides and halides in our tests, it missed measured formation enthalpies by 0.06 eV per atom and volumes by 1.6% on average. Its competing phases and elements may have used one too. Put on one zero, their energies agreed within 0.13 meV per atom in nine of ten, but about one magnetic run in fifty ended in another state."}, "notes": ["A learned potential took the relaxation's first steps, and DFT finished it. No distortion of lower symmetry was looked for, except any that an order of spins or orbitals brings, so the crystal may be unstable against one.", "The hull is built from a list of measured and predicted phases of these elements, in the same method. Most of those were relaxed by a learned potential and then loosely by DFT, which in a few left the potential's cell as it was.", "In our tests the cohesive energies of 22 transition metals missed by 0.4 eV per atom on average, and a compound carries its elements' errors in proportion.", "The states at the Fermi level are averaged over about 0.1 eV.", "The formation energy is relative to fcc Cu and black P (measured enthalpies usually start from red P or else from white P, which lies higher)."], "structure": {"cell": {"a": 5.446}, "sites": [["Cu", "8c", 0.25, 0.25, 0.25], ["P", "4a", 0, 0, 0]], "relaxed_in": "r²SCAN", "before_relaxation": {"source": "a calculated one from the Alexandria database", "space_group": "Fm-3m", "cell": {"a": 5.492}, "sites": [["Cu", "8c", 0.25, 0.25, 0.25], ["P", "4a", 0, 0, 0]]}}, "values": {"formation_energy_eV_per_atom": -0.123, "energy_above_hull_meV_per_atom": 0, "cohesive_energy_eV_per_atom": 3.85, "band_gap_eV": 0.0, "states_at_fermi_level_per_eV_per_atom": 0.38, "unenhanced_sommerfeld_coefficient_mJ_per_K2_per_mol_of_atoms": 0.9, "density_g_per_cm3": 6.5, "volume_Å3_per_atom": 13.46, "magnetic_order": "none", "dimensions_of_bonding": 3, "is_polar": false, "nearest_neighbours_Å": {"Cu–P": 2.36}, "neighbours": {"Cu": "4 P at 2.36 Å and 6 Cu at 2.72 Å [CuP₄ tetrahedron]", "P": "8 Cu at 2.36 Å [PCu₈ cube]"}, "lowest_mixture_of_other_formulas": [{"formula": "Cu3P", "space_group": "I-43d", "share_of_atoms": 0.8, "formation_energy_eV_per_atom": -0.081, "structure_is_by_analogy": true}, {"formula": "CuP2", "space_group": "P2_1/c", "share_of_atoms": 0.2, "formation_energy_eV_per_atom": -0.169, "structure_is_from": "the Materials Project"}], "energy_above_that_mixture_meV_per_atom": -24}, "measured": ["Measured on Cu2P (phase not stated): density 6.4 g/cm³."], "notes_on_the_results": {"notes": ["Through its 4 P, Cu shares edges with 6 Cu, and corners with 16 Cu (Cu–P–Cu 109 to 180°).", "Learned potentials relaxed some other structures of this formula and put them higher, and DFT didn't calculate them. The nearest is in space group P4/nmm, and is estimated to lie about 95 meV per atom higher.", "The relaxed crystal is itself among the listed phases, one from Alexandria.", "No lower state came from starting with parallel spins."]}, "run_times": {"relaxation_and_ground_state": ["The learned potential PET-MAD, first guess at the structure, which DFT may not use (3 atoms): 10 s on 4 vCPUs (AMD EPYC).", "r²SCAN single point, 4 runs (3 atoms): from 4 s (9×9×9 k-mesh, light settings) to 6 s (6×6×6 k-mesh, spin-polarised) on 4 vCPUs (AMD EPYC), summing to 20 s.", "r²SCAN relaxation, 2 runs (3 atoms, 5 steps): 5 s (1,024 k-points) and 9 s (17×17×17 k-mesh) on 4 vCPUs (AMD EPYC).", "r²SCAN single point with band energies (3 atoms, 10×10×10 k-mesh, bands at 177 k-points): 6 s on 4 vCPUs (AMD EPYC).", "Together these used 3.3 vCPU-minutes."]}}